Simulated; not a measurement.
{"formula": "La4CSb2", "space_group": "I4/mmm", "property": "optical response and colour of a metal", "method": {"name": "r²SCAN+rVV10", "program": "dft", "known_error": "In our tests on 21 metals, its reflectance near 633 nm missed the measured one by 4 percentage points in the median, but by 19 to 28 in copper, TiN and AuAl₂, and in an earlier test by 38 in VN."}, "notes": ["The spectrum is that of independent particles, without local fields or spin–orbit coupling. The free electrons' damping isn't calculated, but taken as 0.1 eV. The transitions between bands are smeared by 0.1 eV, and their lifetimes, which would smooth peaks and dips, are left out.", "A reflectance is a flat surface's at normal incidence, and the colour is that of its mirror reflection in daylight. They and ε are means over polarisations. The film is free-standing and has that mean ε, and the sunlight is AM1.5G. The sphere is far smaller than the wavelength, and a value for a range is a mean over photon energy. The dip is the lowest clear local minimum from 390 to 750 nm, and its place is only rough.", "r²SCAN+rVV10 misplaces the f levels of La, so the transitions from or to them are unreliable.", "The lowest plasmon is taken as the first energy at which ε₁ rises through zero with an ε₂ under 2, or under 5 if that zero is sharp. The strongest peak of energy loss can lie far higher. Over 8 eV ε₁ often grazes zero, so the plasmon can be many eV wide, and another zero could have counted. Its energy hasn't been tested against measurement."], "structure": {"cell": {"a": 5.092, "c": 16.538}, "sites": [["La", "4c", 0, 0.5, 0], ["La", "4e", 0, 0, 0.1601], ["C", "2a", 0, 0, 0], ["Sb", "4e", 0, 0, 0.3605]], "relaxed_in": "r²SCAN+rVV10", "starting_structure": "a calculated one from the Alexandria database"}, "values": {"unscreened_plasma_energy_of_free_electrons_eV": 2.89, "least_unscreened_plasma_energy_over_polarisations_eV": 2.76, "polarisation_of_plasmon_and_onset": "none, as they are those of the mean ε", "lowest_plasmon_eV": 12.31, "interband_onset_eV": null, "reflectance_percent": {"450 nm": 36, "550 nm": 37, "633 nm": 34, "650 nm": 33}, "permittivity_at_633_nm": {"ε1": 8.2, "ε2": 8.7}, "dip_in_reflectance": {"wavelength_nm": 400, "reflectance_percent": 33}, "interband_ε2": {"0.5 eV": 32, "0.75 eV": 17, "1 eV": 10, "1.25 eV": 7.1, "1.5 eV": 5.9, "2 eV": 8.9, "3 eV": 8.8, "5 eV": 9.8}, "colour_CIELAB": {"L*": 67, "a*": -4, "b*": 0, "C*": 4}, "sunlight_absorbed_by_an_opaque_piece_percent": 60, "daylight_through_a_10_nm_film_percent": 39, "width_of_hyperbolic_range_eV": 0.0, "absorption_of_a_small_sphere_in_water_um2_per_um3": {"400 to 700 nm": 14, "700 to 1350 nm": 11}, "mean_interband_ε2_from_800_to_2500_nm": 13}, "ground_state": {"method": "r²SCAN+rVV10", "program": "dft", "energy_above_hull_meV_per_atom": 76, "magnetic_order": "none"}, "notes_on_the_results": {"notes": ["The free electrons' plasma energy is 2.89 eV (3.0 across c and 2.8 along c). The mean ε₁ first rises through zero at 1.22 eV, but with an ε₂ of 7.7 that is too damped to count as a plasmon. The lowest zero that is sharp, or has little loss, is the plasmon at 12.31 eV.", "Up to 8 eV, the mean ε₂ of the transitions between bands has local peaks of 11 at 2.3 eV and 11 at 3.7 eV. It is already over 1 at 0.3 eV, the lowest energy that is looked at, so no onset is given. A clear window, in which it stays under 1 just above the plasmon, is looked for only where the plasmon lies under 5 eV.", "At 633 nm, by axis, ε is 7.2 + 6.7i across c and 10 + 13i along c. Depending on the polarisation, it reflects 30% across c and 41% along c, a contrast of 11 points.", "Between 0.5 and 5 eV, a small sphere of it in water absorbs with its most prominent peak at 1.30 eV, where its cross-section for each volume is 15 μm² per μm³ and ε is −1.8 + 6.5i for the polarisation that absorbs most. By 5 eV that cross-section has risen further, to 49. The sphere's plasmon needs ε₁ near −3.5 and a small ε₂.", "From 4.82 eV to 5.32 eV, ε₁ is negative for one polarisation and positive for another, and that is the widest of several such stretches. But to count as hyperbolic it has to be larger in size than ε₂ in both, and no such range is 0.05 eV wide. Within that stretch it comes nearest at 5.03 eV, where ε is −0.58 + 9.4i across c and 0.68 + 11i along c."]}, "run_times": {"this_property": ["r²SCAN+rVV10 single point with independent-particle optics (7 atoms, 288 k-points, 144-point k-mesh for the optics, 149 bands, k·p interpolation between the k-points): 63 s on 4 vCPUs (AMD EPYC)."]}}